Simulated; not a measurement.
{"formula": "C13H13NOSe", "space_group": "P-1", "property": "relaxed structure and formation energy", "method": {"name": "r²SCAN+rVV10", "program": "dft", "known_error": "On molecular and organic crystals with hydrogen in our tests, none with a Hubbard U, it put 14 formation energies 0.1 eV per atom below their measured enthalpies, and made volumes 5% too small, on average. Its competing phases and elements may have used any of our builds. Put on one zero, their energies agreed within 0.13 meV per atom in nine of ten, but about one magnetic run in fifty ended in another state."}, "notes": ["The hull is built from a list of measured and predicted phases of these elements, in the same method. Most of those were relaxed by a learned potential and then loosely by DFT, which in a few left the potential's cell as it was.", "The formation energy leaves out zero-point energy, which matters with so much hydrogen.", "The cohesive energy is relative to free atoms, and not to free molecules.", "An organic compound can lie far above the hull and still keep, since its bonds change only over high barriers.", "The groups are judged by their atoms' distances, and leave out bonds to metals.", "A label such as C1 counts that element's sites, in the structure's order.", "The formation energy is relative to graphite, H₂ molecules, O₂ molecules, N₂ molecules and trigonal Se.", "Our list of phases has no other structure of this formula, so none was compared.", "In a crystal of molecules, the gap in r²SCAN+rVV10 was typically 35 to 45% narrower than by G₀W₀ in our tests."], "values": {"formation_energy_eV_per_atom": -0.083, "energy_above_hull_meV_per_atom": 172, "cohesive_energy_eV_per_atom": 4.94, "band_gap_eV": 2.56, "gap_is_direct": true, "least_direct_gap_eV": 2.56, "density_g_per_cm3": 1.66, "volume_Å3_per_atom": 9.58, "magnetic_order": "none", "covalent_groups_of_non_metals_per_formula_unit": {"C13H13NOSe": 1}, "dimensions_of_bonding": 0, "is_polar": false, "nearest_neighbours_Å": {"H–O": 0.99, "C–H": 1.08, "C–N": 1.35, "C–O": 1.35, "C–C": 1.37, "C–Se": 1.86}, "neighbours": {"C1, C2, C3, C8, C11 and C12": "1 H at 1.08 to 1.09 Å and 2 C at 1.37 to 1.40 Å (C–C–C 120°)", "C4": "3 C (1 at 1.39, 1 at 1.40 and 1 at 1.50 Å)", "C5": "2 H at 1.09 Å (109° apart), 1 N at 1.49 Å and 1 C at 1.50 Å (N–C–C 114°)", "C6": "3 H (2 at 1.09 and 1 at 1.10 Å) and 1 C at 1.49 Å", "C7": "1 N at 1.37 Å and 2 C at 1.39 and 1.49 Å", "C9": "1 H at 1.08 Å, 1 N at 1.35 Å and 1 C at 1.37 Å (N–C–C 122°)", "C10": "1 O at 1.35 Å and 2 C at 1.39 and 1.42 Å", "C13": "2 C at 1.40 and 1.42 Å (116° apart) and 1 Se at 1.86 Å", "H1, H2, H3, H4, H5, H6, H7, H8, H9, H11, H12 and H13": "1 C at 1.08 to 1.10 Å", "H10": "1 O at 0.99 Å, facing 1 Se at 2.25 Å (O–H···Se 131°)", "O": "1 H at 0.99 Å and 1 C at 1.35 Å", "N": "3 C (1 at 1.35, 1 at 1.37 and 1 at 1.49 Å)", "Se": "1 C at 1.86 Å"}, "lowest_mixture_of_other_formulas": [{"formula": "C", "share_of_atoms": 0.383}, {"formula": "CH4", "space_group": "I-43m", "share_of_atoms": 0.328, "formation_energy_eV_per_atom": -0.258, "structure_is_from": "the Materials Project"}, {"formula": "NH3·H2O", "space_group": "Pbca", "share_of_atoms": 0.145, "formation_energy_eV_per_atom": -0.675}, {"formula": "(NH4)2Se5", "space_group": "P2_1/c", "share_of_atoms": 0.103, "formation_energy_eV_per_atom": -0.278, "structure_is_by_analogy": true}, {"formula": "H2O", "space_group": "R-3", "share_of_atoms": 0.041, "formation_energy_eV_per_atom": -1.067, "structure_is_from": "the Materials Project"}], "energy_above_that_mixture_meV_per_atom": 172}, "structure": {"cell": {"a": 7.025, "b": 8.114, "c": 11.087, "alpha": 109.77, "beta": 95.26, "gamma": 107}, "sites": [["C", "2i", 0.0557, 0.291, 0.3476], ["C", "2i", 0.07, 0.7732, 0.4722], ["C", "2i", 0.1035, 0.7477, 0.5889], ["C", "2i", 0.1233, 0.2394, 0.5823], ["C", "2i", 0.1566, 0.2082, 0.707], ["C", "2i", 0.1654, 0.1756, 0.9525], ["C", "2i", 0.2153, 0.3637, 0.9467], ["C", "2i", 0.249, 0.3038, 0.4013], ["C", "2i", 0.2619, 0.5502, 0.82], ["C", "2i", 0.2649, 0.5245, 0.0586], ["C", "2i", 0.2825, 0.2774, 0.518], ["C", "2i", 0.3124, 0.7112, 0.9293], ["C", "2i", 0.3133, 0.7039, 0.0535], ["H", "2i", 0.0027, 0.0956, 0.9131], ["H", "2i", 0.0173, 0.1106, 0.7138], ["H", "2i", 0.0312, 0.3113, 0.2566], ["H", "2i", 0.1945, 0.8072, 0.4234], ["H", "2i", 0.2035, 0.19, 0.0537], ["H", "2i", 0.2557, 0.7618, 0.6315], ["H", "2i", 0.2505, 0.0967, 0.8947], ["H", "2i", 0.2793, 0.1515, 0.711], ["H", "2i", 0.258, 0.5502, 0.7225], ["H", "2i", 0.3024, 0.6394, 0.239], ["H", "2i", 0.3536, 0.8432, 0.917], ["H", "2i", 0.3725, 0.3326, 0.3511], ["H", "2i", 0.4327, 0.285, 0.5593], ["O", "2i", 0.2669, 0.5088, 0.1757], ["N", "2i", 0.212, 0.3812, 0.828], ["Se", "2i", 0.3736, 0.9107, 0.2097]], "relaxed_in": "r²SCAN+rVV10", "before_relaxation": {"source": "a measured one from the Crystallography Open Database", "space_group": "P-1", "cell": {"a": 7.117, "b": 8.223, "c": 11.207, "alpha": 109.33, "beta": 95.12, "gamma": 107.45}, "sites": [["C", "2i", 0.0599, 0.288, 0.3516], ["C", "2i", 0.0691, 0.7725, 0.4699], ["C", "2i", 0.0993, 0.7481, 0.5858], ["C", "2i", 0.1202, 0.2391, 0.5854], ["C", "2i", 0.1498, 0.2087, 0.7097], ["C", "2i", 0.1587, 0.1771, 0.9541], ["C", "2i", 0.2121, 0.3642, 0.9469], ["C", "2i", 0.2483, 0.2988, 0.4056], ["C", "2i", 0.2601, 0.5481, 0.8206], ["C", "2i", 0.2637, 0.5228, 0.0563], ["C", "2i", 0.2785, 0.2736, 0.5214], ["C", "2i", 0.3127, 0.7064, 0.9275], ["C", "2i", 0.3147, 0.7004, 0.0506], ["H", "2i", 0.0149, 0.1082, 0.9176], ["H", "2i", 0.0232, 0.1192, 0.713], ["H", "2i", 0.0393, 0.305, 0.2723], ["H", "2i", 0.1783, 0.7973, 0.4278], ["H", "2i", 0.1886, 0.1904, 0.0446], ["H", "2i", 0.2288, 0.756, 0.6226], ["H", "2i", 0.2378, 0.1107, 0.9049], ["H", "2i", 0.2556, 0.1534, 0.7099], ["H", "2i", 0.2599, 0.5558, 0.7378], ["H", "2i", 0.2947, 0.6112, 0.2315], ["H", "2i", 0.3482, 0.8217, 0.918], ["H", "2i", 0.3573, 0.3236, 0.3633], ["H", "2i", 0.4077, 0.2799, 0.5573], ["O", "2i", 0.2655, 0.5067, 0.1732], ["N", "2i", 0.2083, 0.3802, 0.829], ["Se", "2i", 0.3798, 0.9057, 0.2048]]}}, "measured": ["Measured at 100 K: a = 7.117 Å, b = 8.223 Å, c = 11.207 Å, α = 109.33°, β = 95.12° and γ = 107.45° (Harringer et al., Inorganica Chimica Acta, 2020; COD 1563999). The relaxed volume is 3.7% smaller. In the measured cell, the relaxed fractional coordinates put every atom but H within 0.09 Å of its measured place, and every H within 0.21 Å. A measured place of H is often rough, above all where it was found with X-rays, which hardly see H and put it too near the atom that it is bonded to."], "notes_on_the_results": {"notes": ["DFT reaches this structure both by itself and after a learned potential has taken the relaxation's first steps. No distortion of lower symmetry was looked for, except any that an order of spins or orbitals brings, so the crystal may be unstable against one.", "The strongest bonds, judged by their lengths, form separate C₁₃H₁₃ONSe groups, and the shortest contact between those is H–H at 2.27 Å. Between atoms other than H it is C–O at 3.20 Å.", "No moments survive from a start with parallel spins.", "The band gap is direct, at Γ. The conduction bands are as low at the zone-boundary point k = (0.5, −0.5, 0), to within 0.01 eV. Here k is in the reciprocal axes of the conventional cell."]}, "run_times": {"relaxation_and_ground_state": ["The learned potential PET-MAD, first guess at the structure, which DFT may not use (58 atoms): 21 s on 4 vCPUs (Intel Xeon).", "r²SCAN+rVV10 single point, 2 runs (58 atoms, 18 k-points, spin-polarised): 10 to 12 s each on 16 vCPUs (AMD EPYC).", "r²SCAN+rVV10 relaxation, 4 runs (58 atoms): from 10 s (12 k-points, 3 steps) to 23 s (18 k-points, 13 steps) on 16 vCPUs, summing to 68 s.", "r²SCAN+rVV10 single point with band energies, 2 runs (58 atoms, 18 k-points): 10 s (bands at 29 k-points) and 19 s (bands at 109 k-points) on 16 vCPUs (AMD EPYC).", "Together these used 33 vCPU-minutes."]}}